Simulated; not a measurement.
{"material": "amorphous SiO₂/largely crystalline HfO₂ with an oxide layer of 50% Cs and 50% Gd", "family": "dipole layers between amorphous silica and largely crystalline hafnia", "design": {"dopant": "Gd", "codopant": "Cs", "share": 50}, "added_cations_1e14_per_cm2": {"Cs": 3.63, "Gd": 3.63}, "method": "Learned potentials made this structure. NEP89 quenched the two films, and PET-MAD relaxed them, and then, with every mass set to 25 u, melted the middle of the stack at 5000 K, held it at 3200 K for 4.5 ps, cooled it to 1400 K in 9 ps and then to 100 K, and relaxed it. r²SCAN in VASP at 420 eV (PAW, Γ point, dipole correction) then relaxed it for up to 12 steps, towards 0.12 eV/Å. Atoms tagged 0 stayed where the potentials put them, and those tagged 2 moved as one body. A threshold shift is the vacuum step of a blank, which is the same stack with a layer of HfO₂, less this stack's. The learned potential is poor for open 4f shells, so it melted Y in place of Gd, and only the DFT relaxation tells the two apart. There Gd is trivalent, with its 4f electrons held in the core, so their levels are left out of the gap. Our DFT code has no PAW file of Eu, Gd or Yb with 4f in the core, so VASP calculated these cells. The undoped ones are our DFT code's.", "check_against_measurements": "This method missed its check: for six elements, differences between mean shifts were 0.32 V off, where 0.25 was allowed and predicting no change gives 0.44. That supports a large change's direction, and not its size. The other quantities are unchecked. No measured shift was compared for Cs. Measured with Gd alone, in other stacks: about −0.35 V from a cap of unknown dose, though +0.11 V without the gate's silicon overlayer (Caraveo-Frescas et al., Applied Physics Letters, 2012).", "limits": "There is no silicon channel, gate metal or fixed charge, and the layer was put at the interface by hand. The potentials have no explicit long-range electrostatics. PET-MAD's energies favour large dipoles more than r²SCAN's do, so it probably exaggerates differences between layers. The slab's free faces can set its gap. The melt's height is fixed by an assumed volume for each oxide, which the added thickness mostly repeats.", "note": "This is one small glass. Its step scatters from glass to glass by 0.6 to 1.2 V, depending on the layer, so only the mean of many is a prediction. A state's shares are of its weight inside VASP's PAW spheres, and another division would give other shares.", "zero_of_the_shifts": "The blank only adds HfO₂ to HfO₂, which should shift nothing, yet its vacuum step lies 0.26 ± 0.05 V from that of the stack with no layer, for an unknown cause. So the zero of these shifts is unsure by about that much, and those from the blank were mostly more negative than the measured ones.", "threshold_shift_of_all_cells_V": {"mean": -1.103, "standard_error": 0.09, "cells": 126, "mean_from_the_stack_with_no_layer": -0.842}, "r2SCAN": {"vacuum_step_hafnia_less_silica_eV": -1.139, "slab_gap_eV": 3.619, "highest_filled_state_shares": {"O": 0.84, "Si": 0.0, "Hf": 0.03, "Cs": 0.0, "Gd": 0.12}, "lowest_empty_state_shares": {"O": 0.14, "Si": 0.0, "Hf": 0.84, "Cs": 0.0, "Gd": 0.01}, "threshold_shift_V": 0.365, "largest_force_left_eV_per_angstrom": 0.303, "dopants": {"Cs": {"effective_coordination_number": 6.59, "oxygen_bond_angstrom": 3.167, "share_of_its_oxygens_on_Si": 0.62, "share_of_its_oxygens_on_Hf": 0.38}, "Gd": {"effective_coordination_number": 5.22, "oxygen_bond_angstrom": 2.277, "share_of_its_oxygens_on_Si": 0.32, "share_of_its_oxygens_on_Hf": 0.68}}, "Si_O_Si_bridges": 44, "oxygens_on_one_Si": 7, "O_O_bonds": 0}, "structure_from_the_learned_potentials": {"cell_angstrom": [10.5, 10.5, 30.0], "elements": "O O O O O O Si O O O O Si O Si O O O O O O Si Si O O O Si O O Si Si O O Si O O O Si Si O O O Si O Si O Si O O O O O Si Si Si O O Si Si O Si O Si O Si O O O Si O O O Si O O O Hf O O O Hf Hf Hf O O O Hf Hf O O O O O O O O O O O Hf O O Hf O Hf O Hf O O Hf Hf O O Hf O O Hf Hf Hf O O O O O Hf Hf Hf O O O O O O Hf O O O Hf Hf O O Hf Hf O O O Cs O Gd Gd Gd O Cs O O Gd O Cs Cs O O", "tags": "1000110101101101010001000110101111010011010010111001100011011011001000101211222212112122121222211111122121122121211221122221211112122112111222121111111111111111", "positions_angstrom": [[1.364, 7.212, 12.671], [0.661, 9.747, 8.261], [6.392, 0.08, 5.997], [7.056, 6.276, 7.886], [9.082, 0.08, 11.167], [6.725, 4.308, 9.843], [3.548, 4.322, 8.508], [0.23, 9.405, 12.253], [1.014, 5.761, 5.638], [2.017, 8.789, 10.491], [6.015, 8.178, 13.031], [2.032, 4.522, 5.937], [3.917, 6.925, 11.919], [6.453, 9.566, 9.965], [0.21, 8.219, 6.143], [8.676, 2.077, 9.565], [8.786, 9.761, 6.986], [3.519, 5.354, 9.751], [6.623, 9.384, 8.411], [3.448, 2.837, 9.156], [7.683, 5.137, 8.817], [5.331, 7.704, 11.627], [4.848, 4.446, 7.539], [6.923, 8.059, 6.061], [3.56, 4.6, 5.286], [10.141, 6.532, 9.624], [4.938, 4.446, 11.78], [0.083, 6.417, 8.05], [1.65, 10.054, 9.545], [8.781, 2.547, 8.011], [5.094, 8.995, 10.649], [2.373, 4.854, 12.19], [1.788, 8.681, 12.135], [2.769, 9.494, 13.039], [0.452, 0.403, 5.883], [10.449, 1.495, 13.044], [10.4, 6.648, 6.44], [6.131, 1.59, 6.564], [0.603, 5.73, 10.638], [8.709, 7.983, 12.739], [1.228, 3.154, 5.488], [0.936, 5.697, 12.243], [7.602, 1.926, 7.123], [0.953, 1.858, 6.45], [9.976, 8.046, 10.211], [5.069, 4.354, 5.932], [8.703, 5.869, 9.811], [6.592, 0.644, 10.314], [7.729, 2.062, 12.215], [2.431, 1.623, 7.059], [10.278, 2.245, 7.504], [0.089, 0.512, 11.853], [7.952, 1.374, 10.837], [3.51, 1.493, 8.251], [5.62, 2.829, 5.612], [5.017, 1.381, 7.717], [7.492, 8.439, 13.786], [6.421, 5.028, 11.297], [8.871, 6.285, 5.953], [3.67, 5.381, 11.374], [1.029, 0.722, 10.545], [7.275, 6.494, 6.295], [6.115, 6.566, 10.807], [9.083, 8.777, 11.357], [2.263, 4.556, 7.549], [8.531, 4.134, 7.879], [7.606, 8.74, 10.677], [10.399, 9.663, 6.816], [6.222, 5.468, 5.54], [3.064, 0.186, 9.06], [7.624, 7.367, 15.002], [7.186, 9.444, 6.876], [2.277, 1.674, 19.027], [4.082, 10.23, 24.702], [6.816, 1.448, 16.058], [9.231, 7.649, 20.432], [9.319, 2.583, 22.701], [7.578, 7.79, 24.657], [7.584, 10.232, 24.705], [5.83, 3.831, 24.285], [5.742, 2.161, 20.268], [7.581, 1.172, 23.18], [8.184, 10.371, 18.194], [7.643, 1.414, 20.995], [4.08, 2.537, 24.652], [2.409, 6.998, 20.253], [4.085, 6.417, 23.179], [9.332, 0.053, 22.891], [3.999, 1.43, 21.13], [4.079, 4.98, 24.71], [4.108, 6.341, 21.095], [2.325, 2.577, 22.699], [0.585, 4.977, 24.714], [9.326, 7.831, 22.699], [5.834, 0.054, 22.887], [1.846, 3.645, 17.404], [2.762, 6.179, 18.506], [7.717, 6.284, 21.072], [2.335, 2.857, 20.64], [7.876, 9.245, 20.76], [4.058, 3.824, 19.9], [5.834, 9.082, 24.277], [5.827, 2.58, 22.696], [3.593, 4.452, 17.946], [7.58, 4.982, 24.714], [9.064, 0.386, 19.824], [5.883, 2.312, 18.27], [0.575, 2.535, 24.655], [9.328, 3.832, 24.289], [5.964, 9.035, 20.744], [5.833, 5.301, 22.895], [2.864, 8.856, 19.914], [7.581, 6.42, 23.184], [6.872, 3.885, 20.412], [0.793, 4.002, 20.499], [2.335, 9.079, 24.277], [0.585, 6.414, 23.182], [6.388, 0.233, 17.563], [10.44, 5.11, 13.327], [2.341, 7.826, 22.692], [7.574, 2.539, 24.657], [4.088, 7.788, 24.65], [9.333, 5.305, 22.902], [5.836, 5.589, 20.216], [4.081, 1.168, 23.177], [0.427, 2.213, 17.742], [0.515, 6.701, 20.958], [4.57, 4.044, 16.223], [9.426, 2.366, 19.087], [0.59, 7.785, 24.649], [0.404, 0.23, 18.285], [2.333, 5.299, 22.892], [9.332, 9.084, 24.282], [5.659, 0.084, 19.58], [8.84, 7.299, 18.575], [0.583, 10.226, 24.708], [6.468, 3.504, 16.508], [1.627, 10.42, 19.836], [5.594, 5.362, 18.278], [2.33, 0.051, 22.888], [0.58, 1.167, 23.182], [2.331, 3.831, 24.285], [10.398, 9.351, 20.293], [5.834, 7.83, 22.692], [10.084, 1.959, 16.026], [10.122, 9.082, 16.088], [7.46, 5.084, 12.456], [9.122, 3.721, 20.77], [7.025, 7.062, 17.392], [8.401, 5.29, 14.303], [5.918, 8.974, 16.9], [3.828, 7.675, 15.121], [5.984, 7.576, 19.532], [7.674, 5.109, 16.56], [8.427, 1.589, 14.376], [7.369, 3.445, 14.681], [1.998, 3.027, 14.484], [4.712, 1.151, 12.572], [7.749, 9.972, 14.131], [0.716, 1.238, 21.084]]}, "structure_after_r2SCAN": {"cell_angstrom": [10.5, 10.5, 30.0], "elements": "O O O O O O Si O O O O Si O Si O O O O O O Si Si O O O Si O O Si Si O O Si O O O Si Si O O O Si O Si O Si O O O O O Si Si Si O O Si Si O Si O Si O Si O O O Si O O O Si O O O Hf O O O Hf Hf Hf O O O Hf Hf O O O O O O O O O O O Hf O O Hf O Hf O Hf O O Hf Hf O O Hf O O Hf Hf Hf O O O O O Hf Hf Hf O O O O O O Hf O O O Hf Hf O O Hf Hf O O O Cs O Gd Gd Gd O Cs O O Gd O Cs Cs O O", "tags": "1000110101101101010001000110101111010011010010111001100011011011001000101211222212112122121222211111122121122121211221122221211112122112111222121111111111111111", "positions_angstrom": [[1.333, 7.204, 12.648], [0.661, 9.747, 8.261], [6.392, 0.08, 5.997], [7.056, 6.276, 7.886], [9.071, 0.079, 11.125], [6.726, 4.296, 9.83], [3.548, 4.322, 8.508], [0.209, 9.407, 12.202], [1.014, 5.761, 5.638], [2.015, 8.781, 10.485], [6.024, 8.166, 12.993], [2.032, 4.522, 5.937], [3.92, 6.924, 11.898], [6.432, 9.576, 9.961], [0.21, 8.219, 6.143], [8.676, 2.066, 9.549], [8.786, 9.761, 6.986], [3.532, 5.37, 9.734], [6.623, 9.384, 8.411], [3.448, 2.837, 9.156], [7.683, 5.137, 8.817], [5.332, 7.694, 11.591], [4.848, 4.446, 7.539], [6.923, 8.059, 6.061], [3.56, 4.6, 5.286], [10.137, 6.531, 9.615], [4.951, 4.445, 11.776], [0.083, 6.417, 8.05], [1.659, 10.044, 9.528], [8.781, 2.547, 8.011], [5.074, 8.98, 10.62], [2.394, 4.854, 12.158], [1.771, 8.673, 12.121], [2.721, 9.474, 13.071], [0.452, 0.403, 5.883], [10.474, 1.505, 12.972], [10.4, 6.648, 6.44], [6.131, 1.59, 6.564], [0.6, 5.723, 10.622], [8.732, 7.941, 12.682], [1.228, 3.154, 5.488], [0.958, 5.676, 12.216], [7.602, 1.926, 7.123], [0.953, 1.858, 6.45], [9.963, 8.055, 10.161], [5.069, 4.354, 5.932], [8.7, 5.868, 9.81], [6.57, 0.647, 10.322], [7.761, 2.101, 12.168], [2.431, 1.623, 7.059], [10.278, 2.245, 7.504], [0.081, 0.515, 11.789], [7.939, 1.374, 10.807], [3.51, 1.493, 8.251], [5.62, 2.829, 5.612], [5.017, 1.381, 7.717], [7.511, 8.435, 13.704], [6.429, 5.013, 11.285], [8.871, 6.285, 5.953], [3.692, 5.379, 11.354], [1.02, 0.72, 10.495], [7.275, 6.494, 6.295], [6.115, 6.55, 10.782], [9.084, 8.781, 11.317], [2.263, 4.556, 7.549], [8.531, 4.134, 7.879], [7.582, 8.749, 10.684], [10.399, 9.663, 6.816], [6.222, 5.468, 5.54], [3.064, 0.186, 9.06], [7.679, 7.403, 14.943], [7.186, 9.444, 6.876], [2.309, 1.486, 18.729], [4.103, 10.12, 24.403], [6.646, 1.425, 15.778], [9.267, 7.559, 20.167], [9.339, 2.474, 22.402], [7.599, 7.68, 24.358], [7.605, 10.123, 24.406], [5.85, 3.721, 23.986], [5.75, 2.074, 20.017], [7.602, 1.063, 22.881], [8.093, 10.226, 17.849], [7.627, 1.3, 20.718], [4.1, 2.427, 24.353], [2.407, 6.886, 19.99], [4.105, 6.308, 22.88], [9.352, -0.056, 22.592], [4.02, 1.298, 20.856], [4.1, 4.871, 24.411], [4.102, 6.227, 20.818], [2.345, 2.467, 22.401], [0.605, 4.867, 24.416], [9.347, 7.721, 22.4], [5.854, -0.056, 22.589], [1.936, 3.548, 17.173], [2.741, 6.099, 18.251], [7.761, 6.173, 20.788], [2.359, 2.689, 20.332], [7.891, 9.146, 20.472], [4.042, 3.683, 19.64], [5.855, 8.973, 23.978], [5.848, 2.471, 22.398], [3.621, 4.394, 17.718], [7.6, 4.872, 24.415], [9.012, 0.262, 19.45], [5.884, 2.27, 18.038], [0.595, 2.425, 24.356], [9.349, 3.722, 23.99], [5.99, 9.006, 20.502], [5.854, 5.192, 22.596], [2.809, 8.73, 19.604], [7.602, 6.311, 22.886], [6.841, 3.806, 20.143], [0.806, 3.758, 19.897], [2.356, 8.97, 23.979], [0.606, 6.305, 22.883], [6.294, 0.195, 17.283], [10.51, 5.039, 13.313], [2.361, 7.716, 22.394], [7.595, 2.429, 24.359], [4.109, 7.678, 24.351], [9.353, 5.195, 22.604], [5.861, 5.535, 19.994], [4.102, 1.058, 22.878], [0.449, 2.229, 17.638], [0.517, 6.539, 20.684], [4.592, 4.039, 15.992], [9.29, 2.248, 18.815], [0.61, 7.676, 24.35], [0.288, 0.216, 18.088], [2.354, 5.189, 22.593], [9.353, 8.974, 23.984], [5.67, 0.013, 19.307], [8.877, 7.261, 18.327], [0.603, 10.116, 24.409], [6.463, 3.494, 16.35], [1.584, 10.288, 19.56], [5.58, 5.305, 18.081], [2.35, -0.059, 22.59], [0.601, 1.057, 22.883], [2.351, 3.721, 23.986], [10.383, 9.253, 20.012], [5.855, 7.72, 22.394], [10.142, 1.986, 15.923], [10.312, 9.032, 15.8], [7.489, 5.085, 12.421], [9.092, 3.656, 20.466], [7.005, 7.105, 17.179], [8.483, 5.312, 14.261], [5.739, 8.985, 16.615], [3.744, 7.43, 15.027], [5.978, 7.519, 19.329], [7.658, 5.098, 16.473], [8.506, 1.604, 14.299], [7.441, 3.452, 14.602], [2.097, 2.88, 14.316], [4.973, 0.925, 12.969], [7.784, 9.976, 13.993], [0.785, 1.131, 20.819]]}, "run_times": ["melt and quench of 2 cells with the learned potential PET-MAD, 64 runs (160 atoms): 2,176 to 5,678 s each on 4 vCPUs (AMD EPYC, Intel Xeon).", "r²SCAN relaxation in VASP, 126 runs (160 atoms): 1,190 to 7,216 s each on 16 vCPUs (AMD EPYC, Intel Xeon).", "HSE06 single point in VASP, 4 runs (160 atoms): 1,273 to 1,780 s each on 16 vCPUs (AMD EPYC, Intel Xeon)."]}